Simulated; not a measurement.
{"formula": "Bi2SeS2", "space_group": "Immm", "property": "band gap under pressure", "method": {"name": "r²SCAN+rVV10, from cells of slightly less and more volume with the shape and atoms relaxed, at 0 K", "program": "dft", "known_error": "In our tests of r²SCAN on nine mostly stiff crystals without moments, the gap's dE/d ln V was on average 1.0 eV from the measured one and its dE/dP 7 meV per GPa, though a soft crystal's error per GPa can be many times that."}, "notes": ["The remaining notes are on the crystal's structure and ground state.", "The ground state's two gaps alone don't show whether spin–orbit coupling has inverted the bands.", "Without spin–orbit coupling, the gap in r²SCAN+rVV10 of a compound of Pb, Bi or Po can be far wider than the real one, as it is in PbTe and Bi₂Te₃.", "With spin–orbit coupling a gap in r²SCAN+rVV10 is usually too narrow, unless the bands are inverted, so it needn't be nearer the real one than the gap without."], "caution": "Some of these results are doubtful; see the notes after them.", "structure": {"cell": {"a": 4.083, "b": 5.559, "c": 12.976}, "sites": [["Bi", "4i", 0, 0, 0.1607], ["Se", "2b", 0, 0.5, 0.5], ["S", "4j", 0.5, 0, 0.3082]], "relaxed_in": "r²SCAN+rVV10", "starting_structure": "a calculated one from the Alexandria database"}, "values": {"gap_slope_with_pressure_meV_per_GPa": null, "gap_slope_with_log_volume_eV": null, "least_direct_gap_slope_with_log_volume_eV": 3.73, "hydrostatic_bulk_modulus_GPa": 35.8}, "ground_state": {"method": "r²SCAN+rVV10", "program": "dft", "energy_above_hull_meV_per_atom": 81, "band_gap_eV": 1.05, "band_gap_with_spin_orbit_eV": 0.32, "magnetic_order": "none"}, "notes_on_the_results": {"notes": ["With 2% less and more volume (steps of 0.02 in ln V), and the shape and atoms relaxed, the pressure changes by +0.71 and −0.72 GPa, which is a bulk modulus of 35.8 GPa. Each 1% of volume changes a by 0.22%, b by 0.05% and c by 0.73%.", "The r²SCAN+rVV10 gap changes by −63 meV when squeezed and by −10 meV when stretched. Those make no single slope, as the bottom of the conduction bands moves to another k-point when stretched. The squeezed side alone gives a dE/d ln V of 3.14 eV and the stretched side −0.52, and neither counts as a result.", "The least direct gap changes by −76 meV when squeezed and by +73 meV when stretched, so its dE/d ln V is 3.73 eV and its dE/dP is −104.4 meV per GPa.", "Spin–orbit coupling more than halves the gap in r²SCAN+rVV10, so these values, which leave it out, may be far off.", "The remaining notes are on the crystal's structure and ground state.", "Another structure of this formula, one built by analogy with a form of Bi₂Te₂Se, in space group R-3m, lies 39 meV per atom below the crystal."]}, "run_times": {"this_property": ["r²SCAN+rVV10 relaxation in a fixed cell, 6 runs (5 atoms, 243 k-points): from 8 s to 15 s (both of those: 4 steps) on 16 vCPUs (AMD EPYC), summing to 60 s.", "r²SCAN+rVV10 single point with band energies, 3 runs (5 atoms, 64 k-points, bands at 46 k-points): 10 to 11 s each on 4 vCPUs (AMD EPYC), summing to 31 s.", "Together these used 18 vCPU-minutes."]}}